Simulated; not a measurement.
{"formula": "MnO(SO4)", "space_group": "Pnma", "property": "altermagnetism and spin splitting", "method": {"name": "r²SCAN+U (U = 1.7 eV on Mn)", "program": "dft", "known_error": "Its classing of a given order agreed with a second analysis for all 137 antiferromagnets in our tests, so it is as sure as the calculated order and structure."}, "notes": ["The remaining notes are on the crystal's structure and ground state.", "In our tests on oxides, the gap in r²SCAN with a U missed measured ones by 0.5 eV on average, and was about as often too wide as too narrow.", "r²SCAN+U can choose the wrong magnetic order, or give one to a crystal that really has none."], "caution": "The crystal's structure or ground state is in some doubt; see the notes after the results.", "values": {"is_altermagnet": false, "largest_spin_moment_within_a_sphere_μB": 2.25, "best_other_order_less_best_altermagnet_meV_per_magnetic_atom": -2.8}, "structure": {"cell": {"a": 6.864, "b": 6.19, "c": 7.143}, "sites": [["Mn", "4c", 0.126, 0.25, 0.245], ["S", "4c", 0.3723, 0.25, 0.6268], ["O", "4c", 0.0554, 0.25, 0.9858], ["O", "4c", 0.196, 0.25, 0.5097], ["O", "4c", 0.3758, 0.25, 0.1827], ["O", "8d", 0.1252, 0.5639, 0.2546]], "relaxed_in": "r²SCAN+U (U = 1.7 eV on Mn)", "starting_structure": "a guess, made by putting other elements into another crystal's structure, and relaxing or resizing it with learned potentials"}, "ground_state": {"method": "r²SCAN+U", "program": "dft", "energy_above_hull_meV_per_atom": 118, "magnetic_order": "antiferromagnetic"}, "notes_on_the_results": {"notes": ["In the calculated order, spins are opposed in all of the Mn–Mn pairs at 3.43 Å. The real crystal's pattern can be another.", "It isn't an altermagnet, since a translation takes one spin's atoms to the other's, which makes the two spins' bands the same at every k-point. Of the orders that were searched, the best altermagnet lies 2.8 meV per Mn higher. That compares the best order of each sort on the structure and k-points of the search's rougher runs, and so leaves out what each gains by relaxing.", "The remaining notes are on the crystal's structure and ground state.", "Another structure of this formula, one from the Materials Project in space group P-1, lies 23 meV per atom below the crystal.", "Another structure of this formula, one from the Materials Project in space group C2/c, lies 13 meV per atom below the crystal.", "In rougher runs, whose k-points may differ, another magnetic order lies only 2.7 meV per Mn above the one that is given, and has a gap in r²SCAN+U that is about 0.3 eV narrower."]}}